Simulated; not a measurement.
{"series": "Crystals in Fd-3m with 2 Sc and 4 X in the primitive cell: Hall coefficients", "what_changes": "the element X, and at times its site or the structure's type", "about": "These values are gathered from the members' own records, and the series may have further members that aren't given here. A pair of members is compared in the methods that have both. The methods disagree on it if two put it in opposite orders, each by more than any stated margin, and it's otherwise too close to tell if one is within that margin. Signs are counted likewise. A percentage is null where the mean size is within the margin. Agreement between methods doesn't show that they're right.", "quantities": [{"quantity": "the mean weak-field Hall coefficient at 295 K, for equal mean free paths, in 1e-10 m³/C", "methods_and_checks": ["Plane-wave PAW DFT, on perfect crystals at zero pressure, some of which may really be disordered, or stable only at another pressure or temperature. The main method is r²SCAN. Every method takes the main one's 0 K lattice. The transport is semiclassical, and the scattering isn't calculated: all states are assumed to have equal paths. The mean is a third of the Hall tensor's trace, and is negative for electrons. Our Hall coefficients missed their lab check, which was fixed beforehand for equal paths. In 15 nonmagnetic compounds at room temperature, two of them silicides and none an aluminide, the main method's differed from the measured ones by a median 59%, with one sign wrong, and 5 of 14 elements' signs were wrong too. For equal times the compounds' differed by 57%, with no sign wrong. With the phonons' own scattering they differed by 39%, with no sign wrong, in the 14 that gave a value. Most of the measurements are of films or were read off figures, and three doubtful ones were left out. Other studies of three of our worst misses, which we looked for only afterwards, differ from those used by up to tenfold and lie nearer to ours, so these figures may overstate our errors up to twofold."], "members": [{"member": "Al2Sc (Fd-3m)", "note": "In HSE06 the program warned of a possible lower state, with a gap or unpaired spins, though true metals can get that warning too. None was searched for.", "r²SCAN": 2.98, "PBEsol": 2.93, "LAK": 3.02, "HSE06": 3.01}, {"member": "ScNi2 (Fd-3m)", "note": "In HSE06 the program warned of a possible lower state, with a gap or unpaired spins, though true metals can get that warning too. None was searched for. In r²SCAN its bands' parts of the mean Hall coefficient for equal paths nearly cancel, so unequal scattering could change even its sign.", "r²SCAN": 0.563, "PBEsol": 0.64, "LAK": 0.824, "HSE06": -1.99}, {"member": "ScIr2 (Fd-3m)", "note": "In HSE06 the program warned of a possible lower state, with a gap or unpaired spins, though true metals can get that warning too. None was searched for. Its lattice has imaginary harmonic phonons at 295 K in r²SCAN, of up to 6.2i meV. Whether the real crystal keeps this structure wasn't calculated. The mean Hall coefficient's sign depends on the scattering: r²SCAN's for equal paths is the opposite of that for equal times, and so may be wrong.", "r²SCAN": 4.73, "PBEsol": 4.25, "LAK": 4.71, "HSE06": 4.9, "r²SCAN with spin–orbit coupling": -1.14}], "agreement": {"margin": 0.05, "all methods": {"on_each_member's_sign": {"agree": 1, "disagree": 2}, "on_each_pair's_order": {"agree": 3, "disagree": 0}}, "PBEsol against r²SCAN": {"on_each_member's_sign": {"agree": 3, "disagree": 0}, "on_each_pair's_order": {"agree": 3, "disagree": 0}, "mean_difference": -0.151, "mean_absolute_difference_as_percent_of_the_mean_size": 7.3, "mean_absolute_difference_in_changes_between_members_as_percent_of_their_mean_size": 13.4}, "LAK against r²SCAN": {"on_each_member's_sign": {"agree": 3, "disagree": 0}, "on_each_pair's_order": {"agree": 3, "disagree": 0}, "mean_difference": 0.0937, "mean_absolute_difference_as_percent_of_the_mean_size": 3.9, "mean_absolute_difference_in_changes_between_members_as_percent_of_their_mean_size": 6.7}, "HSE06 against r²SCAN": {"on_each_member's_sign": {"agree": 2, "disagree": 1}, "on_each_pair's_order": {"agree": 3, "disagree": 0}, "mean_difference": -0.784, "mean_absolute_difference_as_percent_of_the_mean_size": 33.3, "mean_absolute_difference_in_changes_between_members_as_percent_of_their_mean_size": 65.3}}}, {"quantity": "the mean weak-field Hall coefficient at 295 K, for equal relaxation times, in 1e-10 m³/C", "methods_and_checks": ["Plane-wave PAW DFT, on perfect crystals at zero pressure, some of which may really be disordered, or stable only at another pressure or temperature. The main method is r²SCAN. Every method takes the main one's 0 K lattice. The transport is semiclassical, and the scattering isn't calculated: all states are assumed to have equal times. The mean is a third of the Hall tensor's trace, and is negative for electrons. Our Hall coefficients missed their lab check, which was fixed beforehand for equal paths. In 15 nonmagnetic compounds at room temperature, two of them silicides and none an aluminide, the main method's differed from the measured ones by a median 59%, with one sign wrong, and 5 of 14 elements' signs were wrong too. For equal times the compounds' differed by 57%, with no sign wrong. With the phonons' own scattering they differed by 39%, with no sign wrong, in the 14 that gave a value. Most of the measurements are of films or were read off figures, and three doubtful ones were left out. Other studies of three of our worst misses, which we looked for only afterwards, differ from those used by up to tenfold and lie nearer to ours, so these figures may overstate our errors up to twofold."], "members": [{"member": "Al2Sc (Fd-3m)", "note": "In HSE06 the program warned of a possible lower state, with a gap or unpaired spins, though true metals can get that warning too. None was searched for.", "r²SCAN": 4.17, "PBEsol": 4.28, "LAK": 4.08, "HSE06": 4.0}, {"member": "ScNi2 (Fd-3m)", "note": "In HSE06 the program warned of a possible lower state, with a gap or unpaired spins, though true metals can get that warning too. None was searched for. In r²SCAN its bands' parts of the mean Hall coefficient for equal paths nearly cancel, so unequal scattering could change even its sign.", "r²SCAN": 3.36, "PBEsol": 3.7, "LAK": 3.19, "HSE06": 1.95}, {"member": "ScIr2 (Fd-3m)", "note": "In HSE06 the program warned of a possible lower state, with a gap or unpaired spins, though true metals can get that warning too. None was searched for. Its lattice has imaginary harmonic phonons at 295 K in r²SCAN, of up to 6.2i meV. Whether the real crystal keeps this structure wasn't calculated. The mean Hall coefficient's sign depends on the scattering: r²SCAN's for equal paths is the opposite of that for equal times, and so may be wrong.", "r²SCAN": -5.45, "PBEsol": -5.26, "LAK": -6.66, "HSE06": -5.96, "r²SCAN with spin–orbit coupling": -15.1}], "agreement": {"margin": 0.05, "all methods": {"on_each_member's_sign": {"agree": 3, "disagree": 0}, "on_each_pair's_order": {"agree": 3, "disagree": 0}}, "PBEsol against r²SCAN": {"on_each_member's_sign": {"agree": 3, "disagree": 0}, "on_each_pair's_order": {"agree": 3, "disagree": 0}, "mean_difference": 0.213, "mean_absolute_difference_as_percent_of_the_mean_size": 4.9, "mean_absolute_difference_in_changes_between_members_as_percent_of_their_mean_size": 2.4}, "LAK against r²SCAN": {"on_each_member's_sign": {"agree": 3, "disagree": 0}, "on_each_pair's_order": {"agree": 3, "disagree": 0}, "mean_difference": -0.49, "mean_absolute_difference_as_percent_of_the_mean_size": 11.3, "mean_absolute_difference_in_changes_between_members_as_percent_of_their_mean_size": 11.6}, "HSE06 against r²SCAN": {"on_each_member's_sign": {"agree": 3, "disagree": 0}, "on_each_pair's_order": {"agree": 3, "disagree": 0}, "mean_difference": -0.697, "mean_absolute_difference_as_percent_of_the_mean_size": 16.1, "mean_absolute_difference_in_changes_between_members_as_percent_of_their_mean_size": 12.9}}}, {"quantity": "the mean weak-field Hall coefficient at 295 K, for the phonons' own scattering, in 1e-10 m³/C", "methods_and_checks": ["Plane-wave PAW DFT, on perfect crystals at zero pressure, some of which may really be disordered, or stable only at another pressure or temperature. The main method is r²SCAN. The linearised Boltzmann equation was solved at 295 K, at each functional's own 0 K lattice and without spin–orbit coupling, with harmonic phonons and their couplings from density-functional perturbation theory. It leaves out thermal expansion, anharmonicity, defects and all other scattering. The mean is a third of the Hall tensor's trace, and is negative for electrons. Our Hall coefficients missed their lab check, which was fixed beforehand for equal paths. In 15 nonmagnetic compounds at room temperature, two of them silicides and none an aluminide, the main method's differed from the measured ones by a median 59%, with one sign wrong, and 5 of 14 elements' signs were wrong too. For equal times the compounds' differed by 57%, with no sign wrong. With the phonons' own scattering they differed by 39%, with no sign wrong, in the 14 that gave a value. Most of the measurements are of films or were read off figures, and three doubtful ones were left out. Other studies of three of our worst misses, which we looked for only afterwards, differ from those used by up to tenfold and lie nearer to ours, so these figures may overstate our errors up to twofold."], "members": [{"member": "Al2Sc (Fd-3m)", "note": "In HSE06 the program warned of a possible lower state, with a gap or unpaired spins, though true metals can get that warning too. None was searched for.", "r²SCAN": 2.65}, {"member": "ScNi2 (Fd-3m)", "note": "In HSE06 the program warned of a possible lower state, with a gap or unpaired spins, though true metals can get that warning too. None was searched for.", "r²SCAN": 2.59}, {"member": "ScIr2 (Fd-3m)", "note": "In HSE06 the program warned of a possible lower state, with a gap or unpaired spins, though true metals can get that warning too. None was searched for. Its lattice has imaginary harmonic phonons at 295 K in r²SCAN, of up to 6.2i meV. Whether the real crystal keeps this structure wasn't calculated. There's no value in r²SCAN."}]}, {"quantity": "the transverse magnetoresistance at 295 K, in 10 T and for a path of 10 nm, in %", "methods_and_checks": ["Plane-wave PAW DFT, on perfect crystals at zero pressure, some of which may really be disordered, or stable only at another pressure or temperature. The main method is r²SCAN. Every method takes the main one's 0 K lattice. The transport is semiclassical, and the scattering isn't calculated: all states are assumed to have equal paths. It's a mean over three axes at right angles, and has no lab check."], "members": [{"member": "Al2Sc (Fd-3m)", "note": "In HSE06 the program warned of a possible lower state, with a gap or unpaired spins, though true metals can get that warning too. None was searched for.", "r²SCAN": 1.3, "PBEsol": 1.2, "LAK": 1.3, "HSE06": 1.2}, {"member": "ScNi2 (Fd-3m)", "note": "In HSE06 the program warned of a possible lower state, with a gap or unpaired spins, though true metals can get that warning too. None was searched for.", "r²SCAN": 1.6, "PBEsol": 1.6, "LAK": 1.3, "HSE06": 2.2}, {"member": "ScIr2 (Fd-3m)", "note": "In HSE06 the program warned of a possible lower state, with a gap or unpaired spins, though true metals can get that warning too. None was searched for. Its lattice has imaginary harmonic phonons at 295 K in r²SCAN, of up to 6.2i meV. Whether the real crystal keeps this structure wasn't calculated.", "r²SCAN": 4.4, "PBEsol": 4.6, "LAK": 4.2, "HSE06": 4.2, "r²SCAN with spin–orbit coupling": 2.1}], "agreement": {"margin": 0.01, "all methods": {"on_each_member's_sign": {"agree": 3, "disagree": 0}, "on_each_pair's_order": {"agree": 2, "disagree": 0, "too_close_to_tell": 1}}, "PBEsol against r²SCAN": {"on_each_member's_sign": {"agree": 3, "disagree": 0}, "on_each_pair's_order": {"agree": 3, "disagree": 0}, "mean_difference": 0.0333, "mean_absolute_difference_as_percent_of_the_mean_size": 4.1, "mean_absolute_difference_in_changes_between_members_as_percent_of_their_mean_size": 9.7}, "LAK against r²SCAN": {"on_each_member's_sign": {"agree": 3, "disagree": 0}, "on_each_pair's_order": {"agree": 2, "disagree": 0, "too_close_to_tell": 1}, "mean_difference": -0.167, "mean_absolute_difference_as_percent_of_the_mean_size": 6.8, "mean_absolute_difference_in_changes_between_members_as_percent_of_their_mean_size": 9.7}, "HSE06 against r²SCAN": {"on_each_member's_sign": {"agree": 3, "disagree": 0}, "on_each_pair's_order": {"agree": 3, "disagree": 0}, "mean_difference": 0.1, "mean_absolute_difference_as_percent_of_the_mean_size": 12.3, "mean_absolute_difference_in_changes_between_members_as_percent_of_their_mean_size": 25.8}}}]}